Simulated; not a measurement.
{"material": "GaN with Sc on 33.3% of the cation sites, as a (0001) film at +2% biaxial strain", "series": ["GaN with n Sc on cation sites, in a cell of 48 formula units, as a film at +2% strain: the number n changes", "GaN with 16 Sc on cation sites, in a cell of 48 formula units, as a film: the strain changes", "GaN with 16 X on cation sites, in a cell of 48 formula units, as a film at +2% strain: the element X changes"], "method": "Plane-wave PAW DFT in our DFT code, with static nuclei, in a neutral periodic cell of 48 formula units, Ga32Sc16N48. Structures were searched with the learned potential PET-MAD, which also proposed the steps, and relaxed on r²SCAN+rVV10's forces at the k-point (¼, ¼, ¼). Values in r²SCAN, PBEsol and LDA are each relaxed again in that functional, on its own lattice, and HSE06's are single points on the r²SCAN+rVV10 structures. Energies, gaps and charges are taken on four k-points that include Γ, after a search for lower electronic states, which also tries spin in the main method, and in the others if the gap is narrow. A gap is between the last filled and the first empty level there, a defect's included. The smooth cutoff is centred at 570 eV, or 510 eV in HSE06. The film is a bulk cell with no surfaces, whose plane is held at this strain from the same composition's stress-free wurtzite phase (positive is tensile). Its height is free. The cations are in one fixed quasi-random arrangement. Coordinations are Hoppe's effective ones, with their weighted bond lengths. The dopants' and vacancies' sites aren't searched again in the reversed state, so it can differ in energy. Uniform reversal is a climbing elastic band on which the columns of atoms along c are held in step. The atoms are otherwise free. A barrier is its top over the starting state. That top wasn't tested for a second unstable direction, so a lower way may lie beside it. The polarisation is half the charge that a reversal moves along c, by Berry phases. Those phases, and the images' and the reversed state's energies, are at (¼, ¼, ¼). The steepest slope is the field along c at which the band's own path would run downhill throughout. Nothing is relaxed in a field, so it only estimates the intrinsic coercive field. Real films switch by nuclei and moving walls, at lower fields. The free path holds no atoms, and its barrier depends on the cell's size. It was searched with PET-MAD, on which its way between the saddles rests. The other methods have only the saddle that is highest in the main one.", "known_errors": ["The checks against measurements give mean differences, for r²SCAN+rVV10 unless another method is named. Our marks were set beforehand. A value's is in brackets, and changes between compositions or stresses have to be within 50% of their size, with 80% going the right way.", "The polarisation, against the remanent one of AlScN, AlBN, AlYN, AlGdN, GaScN and ZnMgO films: 7% off on 15 values (mark 10%); the changes are 37% off; 6 of 6 go the right way. This met our marks.", "The steepest slope of a uniform reversal's energy against its polarisation, in stress-free cells, against alloy films' coercive fields: 4.0 times as large on 9 values (mark 50%). This missed our marks. In clamped AlScN it's 6 times. Films switch by nuclei and moving walls.", "That slope's relative changes, against those of coercive fields: the changes are 39% off; 12 of 14 go the right way. This met our marks.", "Barriers have no measured values. Other dopants weren't checked, nor the effects of vacancies.", "VASP's r²SCAN+rVV10 differs by 1% on 6 barriers (of 228 meV per formula unit on average).", "In undoped crystals, on 24 barriers (of 409 meV per formula unit on average), the differences from the RPA are 3% for r²SCAN+rVV10, 4% for r²SCAN, 8% for PBEsol, 4% for LDA and 2% for HSE06.", "The free path is searched twice, the second time harder, and the lower sound one is kept. ", "Our DFT code warns that the Berry phases' mesh is coarse, but 2×2×4 k-points changed 7 polarisations by 0.2% at most.", "Another quasi-random arrangement of the dopants changed 12 uniform barriers by 4% on average, and 19 meV per formula unit at most."], "starting_state": {"r²SCAN+rVV10": {"a_A": 3.365, "c_A": 5.073, "c_over_a": 1.508, "mean_u": 0.3967, "least_and_most_buckling_of_a_column_A": [0.39, 0.59], "volume_per_cation_site_A3": 24.87, "by_element": {"Ga": {"coordination": 4.0, "bond_A": 1.974, "bader_charge_e": 1.64}, "Sc": {"coordination": 4.0, "bond_A": 2.095, "bader_charge_e": 1.9}, "N": {"coordination": 3.9, "bond_A": 2.006, "bader_charge_e": -1.73}}, "mean_stress_in_the_plane_GPa": 5.5}, "gap_eV": {"r²SCAN+rVV10": 2.62, "HSE06": 3.42}}, "uniform_reversal": {"by the layered hexagonal structure": {"motion": "Each buckled layer flattens, and buckles the other way.", "barrier_meV_per_formula_unit": {"r²SCAN+rVV10": 217.4, "r²SCAN": 226.0, "PBEsol": 200.3, "LDA": 203.0, "HSE06": 228.8}, "polarisation_uC_per_cm2": {"r²SCAN+rVV10": 105.3, "r²SCAN": 106.1, "PBEsol": 105.6, "LDA": 106.6}, "steepest_slope_as_a_field_there_and_back_MV_per_cm": {"r²SCAN+rVV10": [19.1, 19.1], "r²SCAN": [19.5, 19.5], "PBEsol": [17.6, 17.5], "LDA": [18.2, 18.2]}, "reversed_state's_energy_meV_per_formula_unit": {"r²SCAN+rVV10": 0.7, "r²SCAN": 0.7, "PBEsol": 0.6, "LDA": 0.8}, "r²SCAN+rVV10": {"anions'_mean_travel_against_the_cations_A": 1.049, "effective_charge_of_an_anion_over_that_travel_e": -3.12, "images": {"charge_switched_uC_per_cm2": [0.0, 7.7, 18.9, 35.1, 56.0, 80.0, 105.4, 130.7, 154.7, 175.6, 191.8, 203.0, 210.7], "energy_meV_per_formula_unit": [0.0, 9.8, 38.5, 85.1, 144.5, 196.6, 217.2, 196.8, 144.9, 85.7, 39.1, 10.5, 0.7], "largest_force_left_eV_per_A": 0.03}}, "top": {"r²SCAN+rVV10": {"a_A": 3.365, "c_A": 4.689, "c_over_a": 1.393, "mean_u": 0.5002, "least_and_most_buckling_of_a_column_A": [0.0, 0.0], "volume_per_cation_site_A3": 22.99, "by_element": {"Ga": {"coordination": 3.4, "bond_A": 1.924, "bader_charge_e": 1.68}, "Sc": {"coordination": 4.3, "bond_A": 2.085, "bader_charge_e": 1.89}, "N": {"coordination": 3.6, "bond_A": 1.971, "bader_charge_e": -1.75}}, "mean_stress_in_the_plane_GPa": -10.2}, "gap_eV": {"r²SCAN+rVV10": 2.28, "HSE06": 3.04}}}}, "lowest_free_path_found": {"search": "PET-MAD relaxed 10 paths, towards 1 reversed state. The one that was kept, by its r²SCAN+rVV10 top, began as the route by the layered hexagonal structure, taken by single columns. It has 17 high summits in PET-MAD, of which r²SCAN+rVV10 refined 1.", "barrier_meV_per_formula_unit": {"r²SCAN+rVV10": 75.8, "r²SCAN": 73.3, "PBEsol": 71.2, "LDA": 74.4, "HSE06": 72.5}, "r²SCAN+rVV10": {"barrier_eV_per_cell": 3.64, "barrier_over_the_lowest_uniform_one": 0.35, "columns_at_the_top": {"under a fifth of the way": 8, "on their way": 1, "over four fifths of the way": 15}}, "top": {"r²SCAN+rVV10": {"a_A": 3.365, "c_A": 5.087, "c_over_a": 1.512, "mean_u": 0.529, "least_and_most_buckling_of_a_column_A": [-0.6, 0.58], "volume_per_cation_site_A3": 24.94, "by_element": {"Ga": {"coordination": 3.9, "bond_A": 1.963, "bader_charge_e": 1.64}, "Sc": {"coordination": 4.0, "bond_A": 2.093, "bader_charge_e": 1.9}, "N": {"coordination": 3.8, "bond_A": 1.998, "bader_charge_e": -1.73}}, "mean_stress_in_the_plane_GPa": 3.3}, "gap_eV": {"r²SCAN+rVV10": 2.37, "HSE06": 3.16}}}, "changes": {"from": "GaN with Sc on 33.3% of the cation sites, as a (0001) film at 0% biaxial strain", "the barrier to uniform reversal by the layered hexagonal structure, in meV per formula unit": {"r²SCAN+rVV10": -102.4, "r²SCAN": -98.3, "PBEsol": -99.8, "LDA": -105.5, "HSE06": -100.3, "methods_agree_on_the_sign": "yes"}, "the barrier on the lowest free path found, in meV per formula unit": {"r²SCAN+rVV10": -11.8, "r²SCAN": -10.1, "PBEsol": -10.6, "LDA": -12.5, "HSE06": -9.3, "methods_agree_on_the_sign": "yes"}, "the polarisation that reverses by the layered hexagonal structure, in μC/cm²": {"r²SCAN+rVV10": -11.2, "r²SCAN": -10.5, "PBEsol": -11.2, "LDA": -12.0, "methods_agree_on_the_sign": "yes"}}, "r²SCAN+rVV10_structure_at_the_top_by_the_layered_hexagonal_structure": {"cell_A": [[10.095, 0.0, 0.0], [0.0, 11.657, 0.0], [0.0, 0.0, 9.377]], "fractional_positions": {"Ga": "0.0007 0.0140 0.9712; 0.1646 0.2511 0.9705; 0.9996 0.1618 0.2299; 0.9931 0.0042 0.4762; 0.1605 0.2497 0.4763; 0.9932 0.1716 0.7180; 0.1583 0.4182 0.7185; 0.9988 0.6731 0.2188; 0.1622 0.9220 0.2271; 0.9908 0.4993 0.4684; 0.9962 0.6678 0.7251; 0.1610 0.9208 0.7201; 0.3320 0.1640 0.2233; 0.4988 0.4066 0.2311; 0.5063 0.2455 0.4817; 0.3353 0.4972 0.9740; 0.5025 0.7411 0.9739; 0.5031 0.9188 0.2222; 0.5076 0.7503 0.4751; 0.5062 0.9139 0.7260; 0.8352 0.2510 0.9784; 0.6676 0.1611 0.2212; 0.6717 0.9976 0.4758; 0.8295 0.2477 0.4709; 0.6731 0.1644 0.7306; 0.8348 0.4167 0.7234; 0.6635 0.4990 0.9786; 0.8373 0.9209 0.2199; 0.6704 0.4988 0.4729; 0.8309 0.7522 0.4723; 0.6767 0.6691 0.7240; 0.8375 0.9201 0.7273", "Sc": "0.1643 0.4110 0.2260; 0.9987 0.4979 0.9724; 0.1646 0.7563 0.9728; 0.1576 0.7531 0.4739; 0.3323 0.9968 0.9731; 0.5021 0.2517 0.9758; 0.3374 0.9997 0.4739; 0.3285 0.1695 0.7237; 0.5087 0.4173 0.7224; 0.3368 0.6663 0.2257; 0.3336 0.4934 0.4754; 0.3369 0.6682 0.7226; 0.6698 0.9984 0.9729; 0.8284 0.4115 0.2258; 0.8331 0.7553 0.9728; 0.6676 0.6660 0.2268", "N": "0.9991 0.0013 0.2267; 0.1658 0.2357 0.2287; 0.9952 0.1676 0.4759; 0.1504 0.4138 0.4645; 0.9990 0.0068 0.7208; 0.1516 0.2572 0.7184; 0.9997 0.1758 0.9722; 0.1764 0.4130 0.9808; 0.9960 0.5113 0.2142; 0.1614 0.7574 0.2246; 0.9861 0.6609 0.4764; 0.1555 0.9262 0.4730; 0.9971 0.5017 0.7273; 0.1583 0.7557 0.7221; 0.0000 0.6676 0.9680; 0.1544 0.9276 0.9743; 0.3351 0.9995 0.2256; 0.4990 0.2426 0.2219; 0.3338 0.1766 0.4830; 0.5130 0.4082 0.4855; 0.3348 0.9907 0.7223; 0.5113 0.2431 0.7350; 0.3242 0.1697 0.9641; 0.4995 0.4240 0.9671; 0.3416 0.4909 0.2381; 0.5013 0.7599 0.2268; 0.3402 0.6717 0.4750; 0.5133 0.9127 0.4771; 0.3235 0.4936 0.7113; 0.5155 0.7505 0.7224; 0.3379 0.6598 0.9732; 0.5008 0.9015 0.9713; 0.6683 0.9977 0.2211; 0.8337 0.2370 0.2302; 0.6671 0.1613 0.4725; 0.8317 0.4132 0.4695; 0.6705 0.0002 0.7280; 0.8304 0.2530 0.7191; 0.6777 0.1697 0.9793; 0.8221 0.4122 0.9802; 0.6534 0.4916 0.2297; 0.8402 0.7591 0.2185; 0.6703 0.6648 0.4688; 0.8340 0.9160 0.4766; 0.6816 0.5083 0.7215; 0.8357 0.7553 0.7268; 0.6632 0.6598 0.9819; 0.8472 0.9273 0.9709"}}, "run_times": ["one route's r²SCAN+rVV10 relaxations and elastic bands in our DFT code, with starts and steps from PET-MAD (96 atoms): 555 s on 8 vCPUs (AMD EPYC).", "a search for paths with PET-MAD, and its r²SCAN+rVV10 saddles in our DFT code, 2 runs (96 atoms): 4,724 to 15,119 s each on 8 vCPUs (Intel Xeon).", "r²SCAN+rVV10 single points in our DFT code, with a search for lower electronic states and Bader charges (96 atoms): 1,136 s on 8 vCPUs (Intel Xeon).", "the phases, bands and saddle relaxed again in r²SCAN, in our DFT code, with steps from PET-MAD (96 atoms): 1,002 s on 8 vCPUs (Intel Xeon).", "r²SCAN single points in our DFT code, with a search for lower electronic states (96 atoms): 623 s on 8 vCPUs (Intel Xeon).", "the phases, bands and saddle relaxed again in PBEsol, in our DFT code, with steps from PET-MAD (96 atoms): 327 s on 8 vCPUs (AMD EPYC).", "PBEsol single points in our DFT code, with a search for lower electronic states (96 atoms): 168 s on 8 vCPUs (Intel Xeon).", "the phases, bands and saddle relaxed again in LDA, in our DFT code, with steps from PET-MAD (96 atoms): 539 s on 8 vCPUs (Intel Xeon).", "LDA single points in our DFT code, with a search for lower electronic states (96 atoms): 200 s on 8 vCPUs (Intel Xeon).", "HSE06 single points in our DFT code, with a search for lower electronic states (96 atoms): 957 s on 16 vCPUs (Intel Xeon).", "r²SCAN+rVV10 single points in our DFT code, with a search for lower electronic states and Berry phases (96 atoms): 878 s on 8 vCPUs (Intel Xeon).", "r²SCAN single points in our DFT code, with a search for lower electronic states and Berry phases (96 atoms): 991 s on 8 vCPUs (Intel Xeon).", "PBEsol single points in our DFT code, with a search for lower electronic states and Berry phases (96 atoms): 205 s on 8 vCPUs (Intel Xeon).", "LDA single points in our DFT code, with a search for lower electronic states and Berry phases (96 atoms): 243 s on 8 vCPUs (Intel Xeon)."]}